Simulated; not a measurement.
{"formula": "Er6NiI10", "space_group": "P-1", "property": "Bader charges", "method": {"name": "r²SCAN+rVV10, with Bader's analysis of the density", "program": "our DFT code", "known_error": "In our tests on ten compounds of lanthanides with 4f in the core, our DFT code's charge on the lanthanide was 0.03 to 0.08 e higher than VASP's, and no other element's differed by more."}, "notes": ["Sites are numbered by element in the order of the structure's list, and are given only where an element's atoms differ by 0.05 e or more.", "A Bader charge is not an oxidation state: in a salt it's usually smaller, and in an alloy it also counts how the atoms share the space.", "Our own script averages the atoms' charges, and gives any maximum of the density on a bond between two like atoms of a non-metal or metalloid to those atoms.", "The values leave out spin–orbit coupling.", "The remaining notes are on the crystal's structure and ground state.", "Er is calculated as trivalent, with its 4f electrons held in the core, so their moment and levels are left out. Its PAW file is pslibrary's, regenerated with an added f projector that was set by agreement with VASP.", "The ground state's values with spin–orbit coupling are our DFT code's without it, plus the changes that VASP finds in r²SCAN, since our DFT code can't add it with our PAW files that hold 4f electrons in the core."], "caution": "The crystal's structure or ground state is in some doubt; see the notes after the results.", "structure": {"cell": {"a": 7.492, "b": 9.408, "c": 9.416, "alpha": 107.38, "beta": 97.07, "gamma": 104.99}, "sites": [["Er", "2i", 0.0286, 0.7184, 0.9153], ["Er", "2i", 0.1114, 0.0388, 0.7622], ["Er", "2i", 0.3432, 0.1226, 0.1625], ["Ni", "1a", 0, 0, 0], ["I", "2i", 0.0874, 0.3745, 0.8147], ["I", "2i", 0.2182, 0.7359, 0.6456], ["I", "2i", 0.2671, 0.0907, 0.4681], ["I", "2i", 0.3612, 0.4596, 0.277], ["I", "2i", 0.452, 0.8103, 0.0948]], "relaxed_in": "r²SCAN+rVV10", "starting_structure": "a calculated one from the Materials Project"}, "values": {"mean_charges_e": {"Er": 1.63, "Ni": -2.81, "I": -0.7}, "charges_of_unlike_sites_e": {"I1": -0.71, "I2": -0.69, "I3": -0.7, "I4": -0.66, "I5": -0.74}, "mean_basin_volumes_Å3": {"Er": 17.5, "Ni": 30.5, "I": 46.0}}, "ground_state": {"method": "r²SCAN+rVV10", "program": "our DFT code", "energy_above_hull_meV_per_atom": 0, "magnetic_order_without_4f_moments": "none"}, "notes_on_the_results": {"notes": ["The remaining notes are on the crystal's structure and ground state.", "At its size, the gap in r²SCAN+rVV10 is typically 20 to 40% too narrow, by our tests, and can be under half the real one."]}, "run_times": {"this_property": ["Our DFT code, r²SCAN+rVV10 single point with Bader charges (17 atoms, 80 k-points): 72 s on 16 vCPUs (AMD EPYC)."]}}